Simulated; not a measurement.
{"formula": "Tl2PbTcBr8", "space_group": "P2/m", "property": "Bader charges", "method": {"name": "r²SCAN+rVV10, with Bader's analysis of the density", "program": "our DFT code", "known_error": "In our tests on over 100 crystals, our DFT code's and VASP's mean charges of an element differed by 0.01 e in the median, and by about 0.3 e at most, in perchlorates, where our DFT code's match a calculation with all the electrons."}, "notes": ["Sites are numbered by element in the order of the structure's list, and are given only where an element's atoms differ by 0.05 e or more.", "A Bader charge is not an oxidation state: in a salt it's usually smaller, and in an alloy it also counts how the atoms share the space.", "Our own script averages the atoms' charges, and gives any maximum of the density on a bond between two like atoms of a non-metal or metalloid to those atoms.", "The values leave out spin–orbit coupling.", "The remaining notes are on the crystal's structure and ground state.", "Without a U, the gap in r²SCAN+rVV10 of a compound with moments on an open d shell can be several times too narrow.", "r²SCAN+rVV10 can choose the wrong magnetic order, or give one to a crystal that really has none."], "values": {"mean_charges_e": {"Tl": 0.7, "Pb": 1.22, "Tc": 1.41, "Br": -0.5}, "charges_of_unlike_sites_e": {"Br1": -0.63, "Br2": -0.47, "Br3": -0.46}, "mean_basin_volumes_Å3": {"Tl": 32.5, "Pb": 26.3, "Tc": 13.9, "Br": 37.2}}, "structure": {"cell": {"a": 6.267, "b": 8.462, "c": 7.786, "beta": 87.39}, "sites": [["Tl", "2i", 0, 0.2681, 0], ["Pb", "1g", 0.5, 0, 0.5], ["Tc", "1h", 0.5, 0.5, 0.5], ["Br", "2m", 0.2294, 0, 0.1943], ["Br", "2n", 0.3228, 0.5, 0.2198], ["Br", "4o", 0.2455, 0.2893, 0.6159]], "relaxed_in": "r²SCAN+rVV10", "starting_structure": "a calculated one from the Alexandria database"}, "ground_state": {"method": "r²SCAN+rVV10", "program": "our DFT code", "energy_above_hull_meV_per_atom": 107, "magnetic_order": "antiferromagnetic"}, "notes_on_the_results": {"notes": ["The basins leave out 2% of the cell, where the density is under 0.001 electrons per bohr³."]}, "run_times": {"this_property": ["Our DFT code, r²SCAN+rVV10 single point with Bader charges (24 atoms, 60 k-points, spin-polarised): 77 s on 16 vCPUs (Intel Xeon)."]}}